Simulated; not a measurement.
{"film": "amorphous In₂O₃", "defect": "one H in an oxygen vacancy", "method": "Plane-wave PAW DFT in VASP 6.6.1, with the potentials In_d, Ga_d_GW, Zn, O and H, at 450 eV, in a periodic amorphous cell of about 72 metal atoms, made self-consistent at the one k-point (¼, ¼, ¼). Each run begins with a rough one in PBEsol, which in a charged cell gives a BRMIX warning, as it starts from neutral atoms. Every run is a single point at a structure that r²SCAN relaxed in our DFT code, in a cell that a learned potential had quenched. A defect's structure is a minimum from a search about one site. It needn't be the lowest there, nor its charge the stable one. The cell has one defect for about 100 O, and a uniform background cancels any charge. Its O are matched to the perfect film's by the least movement, which also names any vacant site, and a distance from the defect is from the nearest of that site and its H. r²SCAN and LAK are meta-GGAs, and HSE06 is a screened hybrid. A quadrupole coupling, as NMR sees it, is C_Q = eQV_zz/h, where V_zz is the largest principal value in size of the electric field gradient at the nucleus, with the atoms at rest and no spin. η is that tensor's asymmetry, from 0 to 1, and near 1 the sign of C_Q means little. Q is 2.85783 for ²H, −25.58 for ¹⁷O, 772 for ¹¹⁵In, 107 for ⁷¹Ga and 122 for ⁶⁷Zn, in mb (Pyykkö, Mol. Phys. 116, 1328, 2018), the last good to 8%. The cores are frozen, so their polarisation is left out. The atoms described are any H, any hydroxyl's O, the nearest metal to any H on metal and, where electrons are trapped, the nearby metal or pair of metals whose spheres gain most s electrons in r²SCAN. Beside an H, those must also match the metals that hold the electrons in our DFT code. If that leaves no O or no metal, the most changed one is added, which is that within 4 Å whose 1s level the defect moves most, up or down. In, Ga and Zn count as bonded to O within 2.65, 2.35 and 2.5 Å, and to H within 2.45, 2.2 and 2.25, and H to O within 1.3.", "film's_making": "The film is modelled by 7 cubic, periodic and stoichiometric cells of 180 atoms, with no surface and no hydrogen of their own. A learned potential cooled each from a melt, at 30 K/ps from 1,900 to 700 K, at no pressure. Most compositions were cooled more slowly, but those like this one then tend to crystallise. 5 more of this film's cells were dropped for beginning to crystallise. r²SCAN relaxed the cells to zero pressure, though a cube keeps a shear stress of about 1 GPa, and aged them: it put a vacancy (neutral, and +2) or a proton at each O, or a hydride beside each metal atom, relaxed, undid that and relaxed again, and kept any form that was over 0.04 eV lower with no O–O or metal–metal bond. A wider search can still find lower ones. A sputtered or ALD film isn't made so, and its structure may differ.", "known_errors": "Against PySCF's r²SCAN with all electrons in 11 small molecules, the gradients at In, Ga and Zn were on average 10 to 12% too small with the usual potentials, and 2 to 4% with semicore ones, which free the next s and p shells. With either they were about 4% too small at O, and 3% too large at H. In four cells of amorphous InGaZnO₄, semicore potentials raised In's by 10%, Ga's by 9% and Zn's by 4%. No value here is corrected for that. In five defects' cells with the usual potentials, a cutoff of 600 eV or four k-points moved an element's in r²SCAN by under 1% on average. No larger cell was tried, and no second code has repeated a film.", "lab_check": "Against seven measured couplings of Zn, Ga and O in crystalline oxides and hydroxides, r²SCAN's median miss was 20%, which misses our bar of 15%, LAK's 20% and HSE06's 18%. r²SCAN's were 20 to 26% too small at three Ga, 43% at the one Zn, and up to 17% too large at three O. With semicore potentials, which we tried afterwards, its median miss was 18%. We found none at In or H, or in a film.", "series": "Quadrupole couplings: single H atoms in oxygen vacancies in amorphous In₂O₃", "cell": {"name": "cell 3, site 100", "atoms_with_no_defect": "In72 O108", "side_Å": 13.46, "film's_density_g/cm³": 6.77}, "charge": "+1", "hydrogen_is": "H on metal", "metals_about_the_vacant_site_in_the_perfect_film": "In3", "atoms_within_4_Å_of_the_defect_or_described_below,_by_their_numbers_in_this_cell,_xyz_in_Å": "the vacant site: -0.02 0.09 -0.30; H 179: 0.00 0.00 0.00; In 54: -0.08 -1.20 1.44; In 62: 1.84 0.78 -1.24; In 51: -1.21 2.07 -0.30; O 81: 0.63 2.49 -1.26; O 109: 1.85 -2.07 0.82; O 122: -0.41 2.37 1.62; O 97: -2.06 -1.81 0.93; O 89: 2.64 1.05 0.69; O 175: 1.87 -1.28 -2.10; O 144: -2.34 1.52 -2.06; O 166: -0.13 -0.41 3.34; O 106: -3.08 1.29 0.44; O 178: -0.13 -3.22 -1.89; O 101: -1.26 -0.56 -3.71; In 50: 3.47 -0.73 1.27; In 10: 1.86 -3.13 -1.11; In 40: -1.92 -3.17 -0.92; In 29: -0.65 1.54 3.51; In 20: -3.86 -0.70 0.38; O 139: -3.42 -1.69 -1.42", "nuclei": [{"nucleus": "²H of atom 179", "is": "an H on metal", "neighbours_(and_how_many_O_each_metal_has)": "In at 1.88 Å (4 O), In at 2.35 Å (4 O), In at 2.42 Å (5 O); nearest O at 2.86 and 2.89 Å", "C_Q_MHz": {"r²SCAN": 0.04, "LAK": 0.042, "HSE06": 0.041}, "η": {"r²SCAN": 0.36, "LAK": 0.36, "HSE06": 0.38}}, {"nucleus": "¹⁷O of atom 81", "is": "the most changed O within 4 Å", "neighbours_(and_how_many_O_each_metal_has)": "In at 2.10 Å (4 O), In at 2.12 Å (5 O), In at 2.21 Å (5 O)", "from_the_defect_Å": 2.67, "in_the_perfect_film": "In at 2.12 Å (4 O), In at 2.14 Å (5 O), In at 2.17 Å (6 O)", "moved_from_there_Å": 0.23, "in_the_perfect_film_in_r²SCAN": {"C_Q_MHz": 4.07, "η": 0.43}, "C_Q_MHz": {"r²SCAN": 5.17, "LAK": 4.81, "HSE06": 5.45}, "η": {"r²SCAN": 0.28, "LAK": 0.31, "HSE06": 0.27}}, {"nucleus": "¹¹⁵In of atom 54", "is": "the nearest metal to an H on metal", "neighbours": "O at 2.05, 2.13, 2.19 and 2.20 Å; H at 1.88 Å; nearest metal In at 3.32 Å", "from_the_defect_Å": 1.88, "in_the_perfect_film": "O at 2.06, 2.09, 2.14, 2.22 and 2.22 Å; nearest metal In at 3.36 Å", "moved_from_there_Å": 0.09, "in_the_perfect_film_in_r²SCAN": {"C_Q_MHz": -211, "η": 0.26}, "C_Q_MHz": {"r²SCAN": -192, "LAK": -189, "HSE06": -201}, "η": {"r²SCAN": 0.24, "LAK": 0.23, "HSE06": 0.22}}], "other_atoms_within_4_Å": {"columns": "the atom (and its neighbours), its distance from the defect in Å, C_Q in MHz in the perfect film in r²SCAN, the same here in r²SCAN, LAK and HSE06, and η here in r²SCAN", "rows": ["In 62 (4 O and 1 H, was 4 O) 2.20 -306 -245 -240 -258 0.89", "In 51 (5 O and 1 H, was 6 O) 2.31 120 293 292 307 0.20", "O 109 (In4) 2.89 -1.67 1.61 1.56 1.65 0.86", "O 122 (In3) 2.89 5.58 5.62 5.21 5.86 0.29", "O 97 (In4) 2.90 -1.94 -2.08 -1.94 -2.19 0.17", "O 89 (In3) 2.93 5.06 5.09 4.69 5.35 0.69", "O 175 (In4, was In3) 2.95 1.87 -3.51 -3.40 -3.60 0.86", "O 144 (In4) 3.25 3.47 3.41 3.15 3.68 0.46", "O 166 (In3) 3.36 5.14 5.13 4.69 5.44 0.34", "O 106 (In4) 3.37 2.01 2.13 2.02 2.21 0.57", "O 178 (In3) 3.66 3.63 4.46 4.06 4.74 0.30", "O 101 (In4) 3.68 -2.97 -3.17 -2.92 -3.41 0.79", "In 50 (4 O) 3.77 -207 -241 -239 -254 0.56", "In 10 (6 O) 3.81 -147 166 163 175 0.67", "In 40 (5 O) 3.82 201 -176 -174 -186 0.93", "In 29 (5 O) 3.88 -89 89 88 95 0.95", "In 20 (5 O) 3.94 -205 -213 -211 -224 0.43", "O 139 (In4) 3.99 2.28 2.41 2.20 2.56 0.24"]}, "run_times": ["r²SCAN ground state, with core levels and field gradients, in VASP, 2 runs (180 atoms): 461 to 715 s each on 16 vCPUs (AMD EPYC, Intel Xeon).", "LAK ground state, with core levels and field gradients, in VASP (180 atoms): 1,075 s on 16 vCPUs (AMD EPYC).", "HSE06 ground state, with core levels and field gradients, in VASP (180 atoms): 2,855 s on 16 vCPUs (AMD EPYC)."]}